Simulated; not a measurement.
{"formula": "HfTi2AlN", "space_group": "Cmcm", "property": "optical response and colour of a metal", "method": {"name": "r²SCAN", "program": "dft", "known_error": "In our tests on 21 metals, its reflectance near 633 nm missed the measured one by 4 percentage points in the median, but by 19 to 28 in copper, TiN and AuAl₂, and in an earlier test by 38 in VN."}, "notes": ["The spectrum is that of independent particles, without local fields or spin–orbit coupling. The free electrons' damping isn't calculated, but taken as 0.1 eV. The transitions between bands are smeared by 0.1 eV, and their lifetimes, which would smooth peaks and dips, are left out.", "A reflectance is a flat surface's at normal incidence, and the colour is that of its mirror reflection in daylight. They and ε are means over polarisations. The film is free-standing and has that mean ε, and the sunlight is AM1.5G. The sphere is far smaller than the wavelength, and a value for a range is a mean over photon energy.", "The lowest plasmon is taken as the first energy at which ε₁ rises through zero with an ε₂ under 2, or under 5 if that zero is sharp. The strongest peak of energy loss can lie far higher. Over 8 eV ε₁ often grazes zero, so the plasmon can be many eV wide, and another zero could have counted. Its energy hasn't been tested against measurement."], "values": {"unscreened_plasma_energy_of_free_electrons_eV": 3.77, "least_unscreened_plasma_energy_over_polarisations_eV": 2.03, "polarisation_of_plasmon_and_onset": "along a", "lowest_plasmon_eV": 15.33, "interband_onset_eV": null, "reflectance_percent": {"450 nm": 49, "550 nm": 50, "633 nm": 48, "650 nm": 48}, "permittivity_at_633_nm": {"ε1": 6.0, "ε2": 18}, "interband_ε2": {"0.5 eV": 33, "0.75 eV": 29, "1 eV": 21, "1.25 eV": 19, "1.5 eV": 19, "2 eV": 18, "3 eV": 14, "5 eV": 7.7}, "colour_CIELAB": {"L*": 75, "a*": -1, "b*": 0, "C*": 1}, "sunlight_absorbed_by_an_opaque_piece_percent": 48, "daylight_through_a_10_nm_film_percent": 24, "width_of_hyperbolic_range_eV": 0.0, "absorption_of_a_small_sphere_in_water_um2_per_um3": {"400 to 700 nm": 14, "700 to 1350 nm": 6.1}, "mean_interband_ε2_from_800_to_2500_nm": 24}, "structure": {"cell": {"a": 3.123, "b": 10.782, "c": 8.762}, "sites": [["Hf", "4c", 0, 0.0387, 0.25], ["Ti", "8f", 0, 0.3739, 0.0318], ["Al", "4c", 0, 0.7561, 0.25], ["N", "4a", 0, 0, 0]], "relaxed_in": "r²SCAN", "starting_structure": "a calculated one, made by putting other elements into a structure from the Materials Project or the Crystallography Open Database and relaxing it with the learned potential PET-OMat"}, "ground_state": {"method": "r²SCAN", "program": "dft", "energy_above_hull_meV_per_atom": 0, "magnetic_order": "none"}, "notes_on_the_results": {"notes": ["The free electrons' plasma energy is 3.77 eV (5.5 along a, 2.0 along b and 2.8 along c). The plasmon is given for light polarised along a, where the crystal conducts best. That polarisation's ε₁ first rises through zero at 1.86 eV, but with an ε₂ of 14 that is too damped to count as a plasmon. The lowest zero that is sharp, or has little loss, is the plasmon at 15.33 eV.", "Up to 8 eV, the mean ε₂ of the transitions between bands has a local peak of 9.2 at 6.1 eV. For light polarised along a, the ε₂ of the transitions between bands is already over 1 at 0.3 eV, the lowest energy that is looked at, so no onset is given. A clear window, in which it stays under 1 just above the plasmon, is looked for only where the plasmon lies under 5 eV.", "At 633 nm, depending on the polarisation, it reflects 46% along a, 53% along b and 45% along c, a contrast of 8 points.", "The absorption of a small sphere of it in water has no strong, clear peak between 0.5 and 5 eV, but rises to 51 μm² per μm³ by 5 eV. The sphere's plasmon needs ε₁ near −3.5 and a small ε₂.", "From 0.33 eV to 1.85 eV, ε₁ is negative for one polarisation and positive for another, and that is the widest of several such stretches. But to count as hyperbolic it has to be larger in size than ε₂ in both, and no such range is 0.05 eV wide. Within that stretch it comes nearest at 0.50 eV, where ε is −91 + 52i along a, 24 + 36i along b and −6.0 + 44i along c."]}, "run_times": {"this_property": ["r²SCAN single point with independent-particle optics (10 atoms, 432 k-points, 216-point k-mesh for the optics, 136 bands, k·p interpolation between the k-points): 2.0 min on 4 vCPUs (AMD EPYC)."]}}